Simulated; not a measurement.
{"formula": "Nb12SnSb3", "space_group": "Pmmm", "property": "optical response and colour of a metal", "method": {"name": "r²SCAN", "program": "dft", "known_error": "In our tests on 21 metals, its reflectance near 633 nm missed the measured one by 4 percentage points in the median, but by 19 to 28 in copper, TiN and AuAl₂, and in an earlier test by 38 in VN."}, "notes": ["The spectrum is that of independent particles, without local fields or spin–orbit coupling. The free electrons' damping isn't calculated, but taken as 0.1 eV. The transitions between bands are smeared by 0.1 eV, and their lifetimes, which would smooth peaks and dips, are left out.", "A reflectance is a flat surface's at normal incidence, and the colour is that of its mirror reflection in daylight. They and ε are means over polarisations. The film is free-standing and has that mean ε, and the sunlight is AM1.5G. The sphere is far smaller than the wavelength, and a value for a range is a mean over photon energy.", "The lowest plasmon is taken as the first energy at which ε₁ rises through zero with an ε₂ under 2, or under 5 if that zero is sharp. The strongest peak of energy loss can lie far higher. Over 8 eV ε₁ often grazes zero, so the plasmon can be many eV wide, and another zero could have counted. Its energy hasn't been tested against measurement."], "values": {"unscreened_plasma_energy_of_free_electrons_eV": 2.39, "least_unscreened_plasma_energy_over_polarisations_eV": 2.25, "polarisation_of_plasmon_and_onset": "along c", "lowest_plasmon_eV": 20.01, "interband_onset_eV": null, "reflectance_percent": {"450 nm": 55, "550 nm": 56, "633 nm": 56, "650 nm": 57}, "permittivity_at_633_nm": {"ε1": 3.8, "ε2": 27}, "interband_ε2": {"0.5 eV": 83, "0.75 eV": 56, "1 eV": 41, "1.25 eV": 40, "1.5 eV": 39, "2 eV": 27, "3 eV": 22, "5 eV": 9.2}, "colour_CIELAB": {"L*": 80, "a*": -1, "b*": 1, "C*": 2}, "sunlight_absorbed_by_an_opaque_piece_percent": 40, "daylight_through_a_10_nm_film_percent": 16, "width_of_hyperbolic_range_eV": 0.0, "absorption_of_a_small_sphere_in_water_um2_per_um3": {"400 to 700 nm": 10, "700 to 1350 nm": 3.7}, "mean_interband_ε2_from_800_to_2500_nm": 48}, "structure": {"cell": {"a": 5.287, "b": 5.287, "c": 10.575}, "sites": [["Nb", "2m", 0, 0.2478, 0], ["Nb", "2n", 0, 0.2491, 0.5], ["Nb", "2s", 0.5, 0, 0.1259], ["Nb", "2s", 0.5, 0, 0.3746], ["Nb", "4x", 0.2487, 0.5, 0.2512], ["Sn", "1f", 0.5, 0.5, 0], ["Sb", "1h", 0.5, 0.5, 0.5], ["Sb", "2q", 0, 0, 0.2497]], "relaxed_in": "r²SCAN", "starting_structure": "a guess, made by putting other elements into another crystal's structure, and relaxing or resizing it with learned potentials"}, "ground_state": {"method": "r²SCAN", "program": "dft", "energy_above_hull_meV_per_atom": 0, "magnetic_order": "none"}, "notes_on_the_results": {"notes": ["The free electrons' plasma energy is 2.39 eV (2.3 along a, 2.4 along b and 2.5 along c). The plasmon is given for light polarised along c, where the crystal conducts best. That polarisation's ε₁ first rises through zero at 0.76 eV, but with an ε₂ of 56 that is too damped to count as a plasmon. The lowest zero that is sharp, or has little loss, is the plasmon at 20.01 eV.", "For light polarised along c, the ε₂ of the transitions between bands is already over 1 at 0.3 eV, the lowest energy that is looked at, so no onset is given. A clear window, in which it stays under 1 just above the plasmon, is looked for only where the plasmon lies under 5 eV.", "The absorption of a small sphere of it in water has no strong, clear peak between 0.5 and 5 eV, but rises to 58 μm² per μm³ by 5 eV. The sphere's plasmon needs ε₁ near −3.5 and a small ε₂.", "From 1.55 eV to 1.63 eV, ε₁ is negative for one polarisation and positive for another, and that is the widest of several such stretches. But to count as hyperbolic it has to be larger in size than ε₂ in both, and no such range is 0.05 eV wide. Within that stretch it comes nearest at 1.56 eV, where ε is 0.33 + 36i along a, 0.29 + 36i along b and −0.42 + 36i along c."]}, "run_times": {"this_property": ["r²SCAN single point with independent-particle optics (16 atoms, 196 k-points, 98-point k-mesh for the optics, 254 bands, k·p interpolation between the k-points): 5.9 min on 4 vCPUs (AMD EPYC)."]}}